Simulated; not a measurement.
{"formula": "La5V2O12", "space_group": "C2", "property": "surface energy and band edges", "of": {"face": "(1 1 1)", "terminations": ["O, with VO at 0.58 Å beneath it as cut", "La3O4, with O at 0.69 Å and V at 0.94 Å beneath it as cut"]}, "method": {"name": "r²SCAN+U (U = 1 eV on V) on a slab", "program": "dft"}, "notes": ["Those differ slightly, which adds to the error of any difference between the runs, and can by itself fail a check.", "The cut breaks 13.0 La–O (2.41 to 2.59 Å) and 4.3 V–O (1.85 to 2.25 Å) bonds per nm², for the two new faces together.", "The slab's two sides differ, so its energy and stress are their means, and any pair of numbers is in the order of the terminations.", "With a U, the d or f electrons at a face may have several states, and no other was sought.", "The slab is bare and stoichiometric. A learned potential (PET-OMat) chose its cut.", "The remaining notes are on the crystal's structure and ground state.", "r²SCAN+U can choose the wrong magnetic order, or give one to a crystal that really has none.", "A U can give moments to a compound with one d electron that really has none, as it does the metal SrVO₃, and VO₂, whose ions really pair.", "With a U, an order of the d orbitals can distort a crystal far more than it really does."], "caution": "Some of these results are doubtful; see the notes after them.", "values": {"mean_surface_energy_J_per_m2": null, "ionisation_energy_eV": null, "electron_affinity_eV": null}, "structure": {"cell": {"a": 12.691, "b": 6.089, "c": 7.765, "beta": 107.44}, "sites": [["La", "2a", 0, 0, 0], ["La", "4c", 0.1879, 0.4975, 0.8554], ["La", "4c", 0.1917, 0.4996, 0.3353], ["V", "2b", 0, 0.2006, 0.5], ["V", "2b", 0, 0.7275, 0.5], ["O", "4c", 0.0015, 0.0182, 0.672], ["O", "4c", 0.0013, 0.5022, 0.3333], ["O", "4c", 0.1501, 0.2599, 0.5727], ["O", "4c", 0.1507, 0.7477, 0.5731], ["O", "4c", 0.1552, 0.7503, 0.0808], ["O", "4c", 0.1556, 0.2483, 0.0815]], "relaxed_in": "r²SCAN+U (U = 1 eV on V)", "starting_structure": "a calculated one from the Alexandria database", "slab": {"atoms": 95, "thickness_A": 20.6, "surface_cell": {"a": 7.04, "b": 9.87, "gamma": 86.9}}}, "ground_state": {"method": "r²SCAN+U", "program": "dft", "energy_above_hull_meV_per_atom": 26, "magnetic_order": "ferromagnetic", "kind_of_order_is_decided_in_this_method": false}, "notes_on_the_results": {"notes": ["As cut, the slab has an electric field inside, from a polar cut or from charge that passes between its sides, and it wasn't relaxed. Another termination of this face needn't have one. Such a field tilts a slab's levels, and makes its energy depend on its thickness. So its figures are unreliable, and none is given as a value.", "The remaining notes are on the crystal's structure and ground state.", "The crystal's relaxation began in space group C2/m with 19 atoms in the primitive cell, and didn't keep that symmetry.", "The magnetic order is undecided, since the lowest states are too close to rank with confidence.", "The gap depends on the order: in r²SCAN+U and on the same k-points, another state, with opposed spins and no net moment, has a gap that is 0.05 eV wider."], "on_the_method": {"known_error": "None applies, since it gives no value."}}, "run_times": {"this_property": ["The learned potential PET-OMat, first guess at the structure, which DFT may not use (19 atoms): 8 s on 4 vCPUs (AMD EPYC).", "The learned potential PET-OMat, screening and relaxations of candidate slabs, 6 runs (at most 96 atoms): from 69 s (1 face) to 5.7 min (14 faces) on 16 vCPUs, summing to 16 min.", "r²SCAN+U single point, with its SCF unconverged (114 atoms, 6 k-points, spin-polarised, cell with vacuum): 19 min on 32 vCPUs (AMD EPYC).", "r²SCAN+U single point, 2 runs (spin-polarised, cell with vacuum): 59 min (57 atoms, 72 k-points) and 2.7 h (114 atoms, 6 k-points) on 32 vCPUs.", "r²SCAN+U single point (57 atoms, 12 k-points, spin-polarised, cell with vacuum): 9.2 min on 16 vCPUs (AMD EPYC).", "r²SCAN+U single point, 4 runs (19 atoms, spin-polarised): from 40 s to 57 s (both of those: 48 k-points) on 4 vCPUs (AMD EPYC), summing to 3.4 min.", "r²SCAN+U single point, 3 runs (spin-polarised, cell with vacuum): from 8.4 min (57 atoms, 56 k-points) to 53 min (114 atoms, 40 k-points) on 32 vCPUs, summing to 1.9 h.", "r²SCAN+U single point, 13 runs (spin-polarised): from 13 s (38 atoms, 4 k-points, cell with vacuum) to 9.7 min (95 atoms, 9 k-points, cell with vacuum) on 16 vCPUs (AMD EPYC), summing to 43 min.", "r²SCAN+U relaxation in a fixed cell, 3 runs (spin-polarised): from 37 s (19 atoms, 48 k-points, 7 steps) to 2.2 min (57 atoms, 9 k-points, cell with vacuum, 8 steps) on 16 vCPUs (AMD EPYC), summing to 4.4 min.", "r²SCAN+U single point with band energies (57 atoms, 12 k-points, bands at 20 k-points, spin-polarised, cell with vacuum): 3.8 min on 16 vCPUs (AMD EPYC).", "r²SCAN+U single point with band energies (19 atoms, 30 k-points, bands at 1 k-point, spin-polarised): 21 s on 4 vCPUs (AMD EPYC).", "HSE06 single point with band energies (19 atoms, 30 k-points, bands at 4 k-points, spin-polarised): 81 s on 16 vCPUs (AMD EPYC).", "HSE06 single point (38 atoms, 4 k-points, spin-polarised, cell with vacuum): 22 min on 16 vCPUs (AMD EPYC).", "Together these used 216 vCPU-hours.", "These runs were for 7 cuts of its faces together."]}}